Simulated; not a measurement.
{"material": "amorphous Si₅₈Ba₂₁La₂₁ oxynitride with 38% N", "family": "silicate glasses and oxynitrides", "design": {"base": "Si", "second": "Ba", "second_percent": 21, "third": "La", "third_percent": 21, "fourth": null, "fourth_percent": 0, "nitrogen": 38}, "nominal_atomic_percent": {"Ba": 8.69, "La": 8.69, "N": 22.27, "O": 36.34, "Si": 24.01}, "method": "One cell of this glass, which learned potentials quenched from the melt and DFT then relaxed. One cell's values scatter about the glass's. Springs kept the hot anions from pairing. So fast a quench leaves more disorder than a real glass has, and the composition may really crystallise or unmix. VASP then calculated the cells in r²SCAN+rVV10 at one k-point, without spin. A cell counts as relaxed if no force is over 0.15 eV/Å. A learned potential proposes how the ions follow a strain or a field, and directions in which it slides are pinned. That can leave one cell's modulus a fifth too high. The moduli are Voigt's averages, an upper bound. Neighbours are counted within 1.32 times the cation's usual distance to its three nearest anions, and their means are over the cations. The mean bond length averages each kind of bond's median. The formation energy is from the elements' crystals and molecules, whose runs had their own cutoff and k-meshes, with no correction. The electrons' responses are plain r²SCAN's. The spectrum is of independent electrons on a finer mesh, with the empty bands raised by HSE06's shift. Tauc's line is fitted where α is 30,000 to 200,000 per cm, and no gap is given where it ends well below the cells' lowest transitions. The index is at 633 nm, from ε∞ in a finite field, with that spectrum's dispersion.", "check_against_measurements": {"summary": "Against measurements on dense films and bulk glasses of oxides and oxynitrides, this method's mean error, and its root-mean-square error in a change, were: density 1% low and 5% (45 cases); Young's modulus 18% low and 21% (29 cases); index 1% high and 3% (34 cases); dielectric constant κ 3% low and 37% (76 cases); Tauc gap 13% low and 23% (31 cases, and 1 with no value). Over amorphous materials of all sorts, they were 1% high and 2% for 50 bond lengths, and 1% high and 13% for 53 coordination numbers. No formation energy or thermal conductivity was compared.", "properties": {"density": {"bar": "met", "least_change_taken_as_resolved": "12%"}, "Young's modulus": {"bar": "missed, with an error in a change of 21% (23% among films), against a bar of 11% and 64% for predicting no change", "least_change_taken_as_resolved": "26%"}, "refractive index": {"bar": "missed, with an error in a change of 4.1% among films, against a bar of 3.5% and 19% for predicting no change", "least_change_taken_as_resolved": "7%"}, "dielectric constant κ": {"bar": "missed, with an error in a change of 37% (45% among films), against a bar of 15% and 90% for predicting no change", "least_change_taken_as_resolved": "57%"}, "Tauc gap": {"bar": "missed, with an error in a change of 23%, against a bar of 9% and 39% for predicting no change", "least_change_taken_as_resolved": "26%"}, "mean bond length": {"bar": "missed, with an error in a change of 2.7% among films, against a bar of 2% and 22% for predicting no change", "least_change_taken_as_resolved": "4%"}, "mean coordination number": {"bar": "missed, with an error in a change of 13% (15% among films), against a bar of 10% and 69% for predicting no change", "least_change_taken_as_resolved": "17%"}}}, "atoms_in_the_cell": {"Ba": 9, "La": 9, "N": 23, "O": 38, "Si": 25}, "density_g_per_cm3": 4.418, "youngs_modulus_gpa": 86.946, "mean_coordination": 5.395, "mean_bond_length_angstrom": 2.265, "formation_energy_ev_per_atom": -2.494, "bulk_modulus_gpa": 72.543, "shear_modulus_gpa": 33.434, "failures": [], "structure_from_the_learned_potential": {"cubic_cell_side_angstrom": 11.612, "positions_angstrom": {"Ba": [[1.019, 10.442, 10.658], [3.028, 8.174, 1.718], [0.854, 4.794, 3.461], [4.658, 1.198, 3.873], [8.731, 11.425, 4.998], [7.389, 3.959, 3.267], [5.949, 5.114, 9.655], [8.194, 10.428, 1.003], [3.951, 4.571, 0.944]], "La": [[8.756, 7.202, 4.223], [11.532, 8.448, 6.915], [8.64, 0.909, 8.671], [4.782, 1.212, 9.184], [2.555, 10.725, 6.237], [7.807, 9.133, 8.62], [1.002, 0.494, 2.897], [8.603, 4.179, 7.544], [1.019, 2.447, 9.212]], "N": [[3.29, 8.111, 8.839], [6.721, 2.749, 8.183], [4.888, 1.231, 6.709], [8.701, 2.579, 1.206], [1.361, 1.402, 0.065], [4.765, 4.287, 6.757], [11.4, 2.566, 2.173], [7.48, 7.784, 11.491], [1.377, 4.238, 0.718], [3.319, 11.331, 1.402], [11.041, 5.714, 10.716], [7.207, 11.154, 7.355], [3.798, 10.591, 10.413], [2.695, 5.811, 8.042], [2.15, 1.073, 4.809], [0.953, 10.134, 7.91], [6.933, 6.775, 2.605], [8.695, 4.012, 10.137], [0.876, 1.144, 7.191], [4.5, 10.462, 7.855], [2.218, 6.49, 11.036], [9.401, 7.076, 1.803], [4.104, 2.056, 11.436]], "O": [[9.98, 9.231, 4.382], [11.422, 8.979, 2.1], [10.89, 8.263, 11.26], [5.731, 2.506, 2.005], [6.95, 5.887, 7.285], [9.833, 7.623, 8.787], [11.137, 0.497, 9.288], [6.603, 2.827, 11.178], [5.241, 10.509, 5.34], [2.092, 3.486, 6.484], [3.319, 3.212, 8.785], [0.053, 2.819, 5.112], [10.136, 10.908, 7.171], [7.314, 8.732, 5.211], [5.9, 0.253, 0.324], [8.367, 10.701, 9.978], [6.794, 10.5, 3.28], [0.695, 7.432, 9.07], [9.998, 0.291, 2.316], [0.953, 9.899, 4.31], [0.495, 6.648, 1.406], [11.045, 3.028, 11.012], [2.207, 8.066, 6.312], [6.057, 5.944, 4.805], [10.871, 3.97, 8.625], [2.739, 2.189, 2.235], [5.078, 8.383, 3.813], [6.643, 2.886, 5.361], [4.111, 6.161, 2.963], [4.692, 7.068, 6.637], [9.374, 2.253, 3.854], [7.589, 5.068, 0.684], [9.604, 4.552, 5.138], [5.284, 9.371, 0.702], [5.68, 8.747, 9.772], [4.895, 6.859, 11.554], [11.578, 7.311, 4.275], [9.457, 2.231, 6.485]], "Si": [[2.907, 1.365, 0.826], [7.84, 6.709, 1.149], [5.62, 11.251, 6.832], [1.361, 2.069, 5.879], [9.842, 1.919, 2.226], [3.203, 4.21, 7.492], [5.854, 8.112, 11.334], [10.348, 4.244, 10.15], [8.063, 3.566, 0.049], [5.615, 5.748, 6.368], [0.515, 2.79, 0.68], [10.83, 7.682, 1.233], [3.24, 7.325, 7.285], [11.446, 8.855, 3.781], [6.164, 9.509, 4.368], [5.819, 2.704, 6.731], [10.891, 7.231, 9.931], [11.54, 11.476, 7.811], [0.907, 5.681, 0.081], [4.516, 10.811, 0.316], [5.63, 1.9, 0.539], [2.26, 6.865, 9.443], [4.255, 9.502, 9.199], [5.496, 6.807, 3.474], [10.038, 2.976, 5.175]]}}, "structure_relaxed_by_dft": {"cubic_cell_side_angstrom": 11.568, "positions_angstrom": {"Ba": [[1.019, 10.367, 10.642], [3.005, 8.147, 1.766], [0.986, 4.762, 3.47], [4.643, 1.195, 3.853], [8.729, 11.379, 4.964], [7.351, 3.951, 3.226], [5.846, 5.069, 9.611], [8.173, 10.375, 0.985], [3.938, 4.552, 0.951]], "La": [[8.732, 7.087, 4.238], [11.478, 8.421, 6.862], [8.628, 0.922, 8.637], [4.818, 1.227, 9.16], [2.562, 10.693, 6.198], [7.72, 9.101, 8.544], [0.975, 0.462, 2.88], [8.567, 4.2, 7.538], [1.061, 2.434, 9.213]], "N": [[3.235, 8.124, 8.791], [6.694, 2.778, 8.128], [4.859, 1.244, 6.678], [8.637, 2.517, 1.195], [1.34, 1.366, 0.101], [4.761, 4.311, 6.716], [11.346, 2.564, 2.183], [7.451, 7.728, 11.415], [1.38, 4.211, 0.687], [3.308, 11.29, 1.437], [10.972, 5.689, 10.68], [7.197, 11.145, 7.316], [3.772, 10.56, 10.395], [2.676, 5.821, 7.973], [2.114, 1.077, 4.775], [0.967, 10.096, 7.879], [6.89, 6.722, 2.573], [8.663, 3.957, 10.075], [0.892, 1.166, 7.191], [4.506, 10.429, 7.829], [2.21, 6.468, 10.977], [9.35, 7.005, 1.811], [4.079, 2.031, 11.382]], "O": [[10.005, 9.115, 4.499], [11.337, 8.947, 2.104], [10.802, 8.23, 11.218], [5.696, 2.523, 1.983], [6.943, 5.912, 7.285], [9.746, 7.573, 8.728], [11.109, 0.494, 9.275], [6.572, 2.775, 11.092], [5.242, 10.474, 5.314], [2.103, 3.496, 6.433], [3.336, 3.251, 8.757], [0.042, 2.839, 5.098], [10.107, 10.894, 7.139], [7.295, 8.665, 5.207], [5.885, 0.237, 0.341], [8.285, 10.666, 9.928], [6.806, 10.437, 3.26], [0.656, 7.414, 9.036], [9.962, 0.275, 2.366], [0.996, 9.844, 4.255], [0.503, 6.631, 1.393], [11.001, 2.994, 10.979], [2.219, 8.076, 6.232], [6.071, 5.933, 4.796], [10.869, 3.956, 8.59], [2.743, 2.232, 2.224], [5.057, 8.349, 3.788], [6.584, 2.859, 5.283], [4.072, 6.108, 2.997], [4.693, 7.092, 6.613], [9.316, 2.281, 3.841], [7.533, 5.018, 0.655], [9.546, 4.591, 5.137], [5.266, 9.324, 0.719], [5.632, 8.697, 9.739], [4.853, 6.827, 11.551], [0.053, 7.227, 4.222], [9.405, 2.254, 6.463]], "Si": [[2.893, 1.357, 0.84], [7.799, 6.66, 1.125], [5.607, 11.229, 6.803], [1.353, 2.082, 5.86], [9.796, 1.906, 2.227], [3.198, 4.232, 7.446], [5.825, 8.067, 11.301], [10.314, 4.208, 10.112], [8.026, 3.521, 0.026], [5.612, 5.769, 6.356], [0.512, 2.77, 0.692], [10.766, 7.634, 1.235], [3.225, 7.337, 7.238], [11.436, 8.781, 3.78], [6.159, 9.458, 4.354], [5.787, 2.716, 6.677], [10.807, 7.198, 9.887], [11.513, 11.439, 7.792], [0.902, 5.658, 0.067], [4.496, 10.763, 0.34], [5.603, 1.88, 0.53], [2.234, 6.855, 9.386], [4.221, 9.482, 9.17], [5.476, 6.768, 3.462], [9.985, 3.006, 5.156]]}}, "run_times": ["melt and quench on the learned potential PET-MAD-S 1.6 (with VASP's single points, to correct its pressure), 6 runs (99 to 104 atoms): 7,691 to 8,423 s each on 4 vCPUs (AMD EPYC).", "r²SCAN+rVV10 relaxation in VASP, 6 runs (99 to 104 atoms): 470 to 3,999 s each on 16 vCPUs (AMD EPYC).", "r²SCAN response to a field in VASP, 4 runs (101 to 104 atoms): 1,379 to 2,507 s each on 16 vCPUs (AMD EPYC).", "r²SCAN+rVV10 force constants in VASP, 4 runs (101 to 104 atoms): 521 to 1,405 s each on 16 vCPUs (AMD EPYC).", "r²SCAN+rVV10 elastic constants in VASP, 5 runs (99 to 104 atoms): 786 to 1,937 s each on 16 vCPUs (AMD EPYC).", "HSE06 levels in VASP, 4 runs (101 to 104 atoms): 221 to 323 s each on 16 vCPUs (AMD EPYC).", "r²SCAN optical spectrum in VASP, 4 runs (101 to 104 atoms): 887 to 1,537 s each on 16 vCPUs (AMD EPYC, Intel Xeon).", "r²SCAN+rVV10 elastic constants in VASP, with no result: 818 s on 16 vCPUs (Intel Xeon)."]}